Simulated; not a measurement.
{"formula": "GeO2", "space_group": "I-42d", "property": "band gap", "method": {"name": "HSE06, without phonons or spin–orbit coupling, but for the values that name the coupling", "program": "dft"}, "notes": ["Coordinates of k are in the reciprocal axes of the conventional cell."], "structure": {"cell": {"a": 5.053, "c": 7.52}, "sites": [["Ge", "4a", 0, 0, 0], ["O", "8d", 0.1487, 0.25, 0.125]], "relaxed_in": "r²SCAN", "starting_structure": "a calculated one from the Open Quantum Materials Database"}, "values": {"band_gap_eV": 5.78, "gap_type": "indirect", "valence_top_at": "zone-boundary point k = (0.5, 0, 0.5)", "conduction_bottom_at": "Γ", "least_direct_gap_eV": 6.05, "least_direct_gap_at": "Γ", "band_gap_with_spin_orbit_eV": 5.78}, "measured": ["Measured on GeO2 (rutile, P42/mnm): band gap 4.68 eV.", "Measured on GeO2 (rutile, P42/mnm): band gap 4.68 eV (10 K, optical absorption).", "Measured on GeO2 (amorphous): optical gap 5.6 eV (absorption edge, fused glass)."], "ground_state": {"method": "r²SCAN", "program": "dft", "energy_above_hull_meV_per_atom": 73, "band_gap_eV": 4.56, "magnetic_order": "none"}, "notes_on_the_results": {"notes": ["Spin–orbit coupling doesn't change the gap in r²SCAN on this structure, and so is taken not to change HSE06's.", "The remaining notes are on the crystal's structure and ground state.", "The crystal lies 73 meV per atom above another structure of this formula, one from the Materials Project in space group P4_2/mnm."], "on_the_method": {"known_error": "In our tests on crystals other than halides to which it gave 4 to 6 eV, HSE06 missed 14 measured band gaps by 0.4 eV on average, nearly always too narrow, and 28 edges of absorption by as much, either way."}}, "run_times": {"this_property": ["HSE06 single point with band energies (6 atoms, 75 k-points, bands at 5 k-points): 11 s on 16 vCPUs (AMD EPYC).", "r²SCAN+SOC single point with band energies (6 atoms, 5×5×5 k-mesh, with a search for the band edges over many further k-points): 6 s on 16 vCPUs (AMD EPYC).", "Together these used 4.5 vCPU-minutes.", "Of these, the runs added for a study of the band edges with spin–orbit coupling (methods run: r²SCAN+SOC) used 96 vCPU-seconds.", "A calculation may also rest on runs that weren't added for it."]}}